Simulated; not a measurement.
{"formula": "InBr3", "space_group": "C2/m", "property": "relaxed structure and ground state", "method": {"name": "PBE+D3", "program": "dft", "in_general": "The crystal is relaxed with density functional theory in a plane-wave PAW code, using PBE+D3, with spin. That is PBE, a GGA functional, with the D3(BJ) correction for dispersion forces. DFT starts from a learned potential's guess (PET-MAD or PET-OMat) where that lies near the starting structure, and from the starting structure too where the guess goes far. A few collinear magnetic orders are tried wherever a moment survives, and the relaxation keeps the starting symmetry unless such an order lowers it. All this is at 0 K, for perfectly ordered crystals, without zero-point energy, spin–orbit coupling or a Hubbard U."}, "values": {"volume_Å3_per_atom": 31.53, "density_g_per_cm3": 4.67, "formation_energy_eV_per_atom": -0.829, "band_gap_eV": 2.4, "least_direct_gap_eV": 2.5, "magnetic_order": "none"}, "structure": {"cell": {"a": 6.771, "b": 11.721, "c": 6.726, "beta": 109.05}, "sites": [["In", "4g", 0, 0.1666, 0], ["Br", "4i", 0.2322, 0, 0.2479], ["Br", "8j", 0.2477, 0.1728, 0.7553]], "relaxed_in": "PBE+D3", "starting_structure": "a measured one from the Crystallography Open Database", "before_relaxation": {"space_group": "C2/m", "cell": {"a": 6.646, "b": 11.641, "c": 6.633, "beta": 108.99}, "sites": [["In", "4g", 0, 0.1666, 0], ["Br", "4i", 0.2309, 0, 0.2462], ["Br", "8j", 0.2466, 0.1746, 0.7579]]}}, "measured": ["Measured at an unlisted temperature: a = 6.646 Å, b = 11.641 Å, c = 6.633 Å and β = 108.99° (Staffel and Meyer, Zeitschrift für anorganische und allgemeine Chemie 563, 27, 1988; COD 1539511). The relaxed volume is 4.0% larger. In the measured cell, the relaxed fractional coordinates put every atom within 0.03 Å of its measured place."], "notes_on_the_results": {"notes": ["Relaxed InBr₃: space group C2/m, 8 atoms in the primitive cell, 31.53 Å³ per atom, 4.67 g/cm³", "Neighbours: In has 6 Br at 2.71 Å [InBr₆ octahedron]. Br1 has 2 In at 2.71 Å (92° apart). Br2 has 2 In at 2.71 Å (92° apart). The shortest In–In distance is 3.91 Å.", "The strongest bonds, judged by their lengths, form layers, and the shortest contact between those is Br–Br at 3.89 Å.", "Formation energy: −0.829 eV per atom, from fcc In (space group Fm-3m, not its usual form) and solid Br₂ (space group Cmce).", "Magnetism: no moments survive from a start with parallel spins.", "Band gap (PBE+D3): 2.40 eV, indirect, from the zone-boundary point k = (0, 1, 0) to Γ. The least direct gap is 2.50 eV, at Γ. Here k is in the reciprocal axes of the conventional cell."]}, "run_times": {"this_calculation": ["PBE+D3 single point (8 atoms, 32 k-points, spin-polarised): 7 s on 4 vCPUs (AMD EPYC).", "PBE+D3 relaxation (8 atoms, 32 k-points, 6 steps): 14 s on 4 vCPUs (AMD EPYC).", "PBE+D3 relaxation (8 atoms, 180 k-points, 2 steps): 4 s on 16 vCPUs (Intel Xeon).", "PBE+D3 single point with band energies, 2 runs (8 atoms, 36 k-points): 4 s (bands at 10 k-points) and 12 s (bands at 68 k-points) on 4 vCPUs (AMD EPYC).", "s-dftd3, D3 dispersion energies at several volumes (8 atoms): 1 s on 4 vCPUs (AMD EPYC).", "Together these used 3.6 vCPU-minutes."]}}